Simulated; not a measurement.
{"material": "amorphous C₄₃B₃₈Si₁₉ at 2.527 g/cm³", "nominal_atomic_percent": {"B": 38.0, "C": 43.0, "Si": 19.0}, "how_its_cells_were_made": "Learned potentials (NEPs) cooled 6 melts of about 100 atoms (starting temperature 3200 to 3600 K) at 7 to 30 K/ps, at the stated density. Of several coolings of each, the amorphous one of lowest energy was annealed by the learned potential PET-MAD. The amorphous ones were 6 from the NEP fitted to PBEsol. VASP, in r²SCAN+rVV10 without spin, then relaxed each glass's atoms at 0 K. Springs hindered gas molecules from forming while it was hot. The density is an input. So fast a quench leaves far more dangling bonds than a real film has, and the composition may really crystallise or unmix.", "cell": "Number 2 of 6. One cell's values scatter about the glass's.", "atoms_in_the_cell": {"B": 38, "C": 43, "Si": 19}, "structure": {"method": "A learned potential's quench, last relaxed in r²SCAN+rVV10 by our DFT code.", "cubic_cell_side_angstrom": 9.865, "positions_angstrom": {"B": [[3.53, 1.46, 8.21], [1.0, 6.9, 3.81], [6.55, 2.55, 1.76], [8.96, 5.36, 9.38], [2.71, 2.09, 4.06], [8.14, 4.48, 4.6], [9.82, 7.53, 8.03], [2.76, 5.9, 2.26], [2.36, 5.18, 6.56], [4.0, 2.51, 5.19], [8.31, 0.39, 2.42], [6.58, 8.64, 5.0], [5.81, 2.31, 6.64], [7.54, 4.44, 7.15], [2.83, 1.93, 0.09], [0.78, 1.46, 0.05], [3.08, 0.15, 9.54], [1.74, 7.87, 6.1], [1.95, 3.01, 8.35], [1.15, 3.9, 1.19], [3.28, 8.28, 1.47], [3.4, 6.26, 4.83], [6.59, 4.43, 9.65], [7.24, 5.05, 2.52], [2.59, 8.57, 8.5], [8.07, 6.97, 5.93], [9.05, 4.95, 2.94], [3.86, 6.71, 7.41], [8.33, 9.81, 0.14], [8.29, 2.11, 6.12], [5.87, 5.74, 5.8], [2.26, 2.13, 5.88], [3.72, 0.85, 1.95], [4.61, 9.43, 6.64], [6.94, 7.62, 1.13], [4.89, 4.44, 3.77], [6.47, 9.63, 2.56], [1.44, 9.46, 0.23]], "C": [[3.82, 2.23, 1.28], [7.6, 5.11, 8.63], [5.39, 1.81, 5.22], [5.08, 4.81, 0.05], [0.05, 3.64, 2.32], [3.03, 0.69, 3.37], [6.84, 6.55, 2.29], [8.33, 7.62, 7.39], [1.24, 8.49, 7.5], [1.94, 5.28, 1.09], [4.06, 9.55, 0.93], [4.93, 5.87, 4.52], [2.88, 6.7, 6.22], [3.91, 6.93, 1.92], [2.26, 5.96, 3.76], [4.92, 2.42, 7.96], [1.07, 8.25, 4.7], [6.96, 1.25, 2.55], [5.66, 8.91, 3.69], [3.27, 7.12, 8.83], [1.37, 2.59, 4.69], [6.1, 7.59, 9.69], [5.27, 5.94, 7.25], [1.39, 2.81, 9.85], [7.14, 3.11, 0.44], [6.06, 9.0, 6.39], [9.63, 0.51, 3.26], [7.76, 8.94, 1.65], [6.11, 3.89, 2.83], [9.69, 6.48, 2.79], [0.2, 6.46, 9.19], [7.34, 2.84, 7.12], [4.01, 9.67, 8.1], [8.93, 0.64, 6.42], [8.02, 8.03, 4.74], [8.3, 2.88, 4.71], [7.56, 5.37, 5.79], [2.05, 1.74, 7.37], [7.12, 0.29, 9.06], [0.01, 0.22, 9.62], [3.71, 3.61, 4.26], [2.56, 4.43, 7.95], [1.69, 8.49, 1.49]], "Si": [[6.67, 2.35, 4.01], [4.5, 4.3, 8.19], [9.36, 9.34, 4.91], [4.58, 6.62, 0.21], [0.61, 0.41, 7.55], [8.65, 4.04, 1.04], [0.76, 6.82, 1.21], [6.75, 2.11, 8.74], [4.42, 0.12, 4.66], [1.47, 9.42, 3.15], [5.28, 7.11, 3.15], [4.63, 3.74, 1.47], [8.23, 7.49, 3.0], [6.81, 6.71, 8.2], [7.6, 9.36, 7.32], [5.4, 9.31, 9.42], [2.04, 5.77, 9.16], [2.06, 4.36, 4.74], [9.75, 2.34, 3.67]]}}, "density": {"method": "It's an input.", "g_per_cm3": 2.53}, "pressure": {"method": "The static pressure at that density, in r²SCAN+rVV10 by our DFT code.", "known_error": "It was within 1.5 GPa of VASP's in 19 films. It depends on the quench, and isn't a prediction of a deposited film's stress.", "gpa": -6.5}, "thermal_conductivity": {"method": "Calculated by the harmonic theory of Allen and Feldman, in r²SCAN+rVV10 without spin, by our plane-wave PAW DFT code. That relaxed the cell's atoms again at its volume, to 0.003 eV/Å, and found its force constants by perturbation theory, at 500 eV and the k-point (¼, ¼, ¼). They were interpolated to 4×4×4 wavevectors, with the long-ranged forces of the Born charges. A mode's diffusivity sums its couplings to the others by the heat flux, and we gave that sum's delta function a Gaussian's standard deviation of 2.1 meV, which is four spacings of the lower half of the modes. The modes have Bose–Einstein statistics, and the structure is frozen at every temperature. Anharmonicity, the long free paths of sound waves, any electrons' heat and a film's interfaces are left out.", "known_error": "It failed its check, and can read far too low. For 17 films of silicon nitride, silicon and carbon at room temperature, it gave a median 0.7 of the measured value, and 0.4 to 1.0 for eight in ten. It told them apart no better than one constant does. Hydrogenated silicon came out at a third of the measured value, and a bulk diamond-like carbon at under a tenth. Three carbon films read 0.8 to 1.5 at room temperature, and 0.4 to 0.9 at 100 K.", "cautions": ["Some of these results are doubtful; see the notes after them."], "at_300_k_w_per_m_k": 1.44, "along_x_y_and_z_at_300_k_w_per_m_k": [1.36, 1.48, 1.48], "by_temperature_w_per_m_k": {"100 K": 0.478, "150 K": 0.803, "200 K": 1.07, "250 K": 1.28, "300 K": 1.44, "400 K": 1.65, "500 K": 1.78, "600 K": 1.87}, "notes_on_the_results": {"cautions": ["In this cell, halving or doubling the Gaussian changes the value at 300 K by 11%.", "In this cell, halving or doubling the Gaussian changes the value at 100 K by 29%."]}}, "dielectric_response": {"method": "Perturbation theory in r²SCAN+rVV10 by our DFT code, on a shifted 2×2×2 mesh, with the ions' part from the harmonic modes at Γ. One soft mode can dominate that part in a cell.", "known_error": "These weren't checked against measurements, and defect levels in a quenched cell's gap can inflate them. In 16 cells the electronic constant was a median 7% above that of a method in VASP, and the static one 11%.", "electronic_dielectric_constant": 9.09, "static_dielectric_constant": 13.6, "mean_born_charges_e": {"B": 1.5, "C": -2.45, "Si": 2.56}}, "run_times": ["r²SCAN+rVV10 relaxation, perturbation theory with a field and Allen–Feldman sums in our DFT code (100 atoms): 421 s on 16 vCPUs (AMD EPYC)."]}